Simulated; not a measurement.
{"formula": "ScV4Ru5", "space_group": "P4/mmm", "property": "magnetic moments under pressure", "method": {"name": "r²SCAN, from cells of slightly less and more volume with the shape and atoms relaxed, at 0 K", "program": "dft", "known_error": "In our tests of r²SCAN on three strongly magnetic metals, the net moment's fall with pressure was within 12% of the measured one in two of them, but three times too small in YFe₂, and in 29 crystals whose d ln m/d ln V was 1 or more, another meta-GGA found no magnetic order in half, and typically differed by a factor of two in the rest."}, "notes": ["The remaining notes are on the crystal's structure and ground state.", "r²SCAN can give a metal moments that are too large, or that the real one lacks, and can choose the wrong order."], "caution": "The crystal's structure or ground state is in some doubt; see the notes after the results.", "structure": {"cell": {"a": 3.021, "c": 15.287}, "sites": [["Sc", "1a", 0, 0, 0], ["V", "2g", 0, 0, 0.2058], ["V", "2g", 0, 0, 0.4022], ["Ru", "1d", 0.5, 0.5, 0.5], ["Ru", "2h", 0.5, 0.5, 0.1148], ["Ru", "2h", 0.5, 0.5, 0.3082]], "relaxed_in": "r²SCAN", "starting_structure": "a calculated one from the Alexandria database"}, "values": {"log_moment_slope_with_log_volume": 5.23, "hydrostatic_bulk_modulus_GPa": 223}, "ground_state": {"method": "r²SCAN", "program": "dft", "energy_above_hull_meV_per_atom": 21, "magnetic_order": "antiferromagnetic", "kind_of_order_is_decided_in_this_method": false}, "notes_on_the_results": {"notes": ["With 2% less and more volume (steps of 0.02 in ln V), and the shape and atoms relaxed, in the same magnetic order, the pressure changes by +4.68 and −4.24 GPa, which is a bulk modulus of 223 GPa. Each 1% of volume changes a by 0.32% and c by 0.36%.", "The integral of the spin density's size, which is 0.38 μB per atom, changes by −10.07% when squeezed and by +10.83% when stretched, so d ln m/d ln V is 5.23.", "The remaining notes are on the crystal's structure and ground state.", "The magnetic order is undecided, since the lowest states are too close to rank with confidence."]}, "run_times": {"this_property": ["r²SCAN relaxation in a fixed cell, 5 runs (20 atoms, 324 k-points, spin-polarised): from 96 s (2 steps) to 3.2 min (4 steps) on 16 vCPUs (Intel Xeon), summing to 12 min."]}}